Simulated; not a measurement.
{"formula": "K4Pu3ZrS8", "space_group": "R-3m", "property": "relaxed structure and formation energy", "method": {"name": "r²SCAN+rVV10", "program": "dft", "known_error": "On compounds of Pa to Cm in our tests, with or without rVV10, it missed over 50 measured formation enthalpies by 0.07 to 0.08 eV per atom and 147 volumes by 2.2% on average."}, "notes": ["A learned potential took the relaxation's first steps, and DFT finished it. No distortion of lower symmetry was looked for, except any that an order of spins or orbitals brings, so the crystal may be unstable against one.", "The values with spin–orbit coupling rest on a further run, with no atom moved and the spins started along c. All the others leave it out. With Pa to Cm we haven't tested the coupling's effect on the formation energy against measurement, and it can differ much between functionals and between programs.", "The hull is built from a list of measured and predicted phases of these elements, in the same method. Most of those were relaxed by a learned potential and then loosely by DFT, which in a few left the potential's cell as it was.", "In our tests the cohesive energies of 22 transition metals missed by 0.4 eV per atom on average, and a compound carries its elements' errors in proportion.", "In our tests the cohesive energies of Th to Cm missed by up to 1 eV per atom.", "The density takes Pu's mass number as 244.", "The states at the Fermi level are averaged over about 0.1 eV.", "A label such as K1 counts that element's sites, in the structure's order.", "Our list of phases has no other structure of this formula, so none was compared.", "A partly filled 5f shell has several states in r²SCAN, and a calculation can end in one that is up to 0.1 eV per atom above the lowest, with another gap and another ranking of the magnetic orders. In our tests, r²SCAN's volumes for metals with moments on plutonium ran from 6% too small to 10% too large.", "The moments on plutonium are the spins alone, without the orbital moment, which opposes the spin and is usually as large or larger. The real moments on plutonium, and their order, may be quite different, and in many such metals they vanish. With five 5f electrons plutonium's real moment is about 1 μB at most, and with six it is zero, so a larger spin here doesn't mean a larger real moment.", "Plutonium has no stable isotope, so this crystal is radioactive.", "DFT can miss strong correlation in the 5f bands of plutonium, so the real states at the Fermi level may be quite different.", "r²SCAN+rVV10 can give a metal moments that are too large, or that the real one lacks, and can choose the wrong order."], "caution": "Some of these results are doubtful; see the notes after them.", "values": {"formation_energy_eV_per_atom": -1.914, "energy_above_hull_meV_per_atom": 11, "cohesive_energy_eV_per_atom": 4.75, "band_gap_eV": 0.0, "states_at_fermi_level_per_eV_per_atom": 0.53, "unenhanced_sommerfeld_coefficient_mJ_per_K2_per_mol_of_atoms": 1.25, "density_g_per_cm3": 4.99, "volume_Å3_per_atom": 25.73, "magnetic_order": "ferromagnetic", "kind_of_order_is_decided_in_this_method": false, "net_moment_μB_per_formula_unit": 16.0, "formation_energy_with_spin_orbit_eV_per_atom": -1.898, "band_gap_with_spin_orbit_eV": 0.0, "states_at_fermi_level_with_spin_orbit_per_eV_per_atom": 0.76, "dimensions_of_bonding": 3, "is_polar": false, "nearest_neighbours_Å": {"Zr–S": 2.63, "Pu–S": 2.8, "K–S": 3.13}, "neighbours": {"K1": "6 S at 3.29 Å [KS₆ octahedron, angles 82 to 98°]", "K2": "6 S at 3.13 Å [KS₆ octahedron, angles 75 to 105°]", "Pu": "6 S (2 at 2.80 and 4 at 2.82 Å) [PuS₆ octahedron, angles 81 to 99°]", "Zr": "6 S at 2.63 Å [ZrS₆ octahedron]", "S1": "3 Pu at 2.80 Å and 3 K at 3.13 Å", "S2": "1 Zr at 2.63 Å, 2 Pu at 2.82 Å and 3 K (2 at 3.13 and 1 at 3.29 Å)"}, "lowest_mixture_of_other_formulas": [{"formula": "KPuS2", "space_group": "R-3m", "share_of_atoms": 0.75, "formation_energy_eV_per_atom": -1.972, "structure_is_by_analogy": true}, {"formula": "KZrS2", "space_group": "R-3m", "share_of_atoms": 0.25, "formation_energy_eV_per_atom": -1.783, "structure_is_from": "the Materials Project"}], "energy_above_that_mixture_meV_per_atom": 11}, "structure": {"cell": {"a": 8.105, "c": 21.713}, "sites": [["K", "3a", 0, 0, 0], ["K", "9e", 0.5, 0, 0], ["Pu", "9d", 0.5, 0, 0.5], ["Zr", "3b", 0, 0, 0.5], ["S", "6c", 0, 0, 0.2373], ["S", "18h", 0.1563, 0.8437, 0.5671]], "relaxed_in": "r²SCAN+rVV10", "before_relaxation": {"source": "a calculated one from the Alexandria database", "space_group": "R-3m", "cell": {"a": 8.074, "c": 22.048}, "sites": [["K", "3a", 0, 0, 0], ["K", "9e", 0.5, 0, 0], ["Pu", "9d", 0.5, 0, 0.5], ["Zr", "3b", 0, 0, 0.5], ["S", "6c", 0, 0, 0.2342], ["S", "18h", 0.1587, 0.8413, 0.5664]]}}, "notes_on_the_results": {"notes": ["Through its 6 S, Pu shares edges with 4 Pu and 2 Zr. Through its 6 S, Zr shares edges with 6 Pu. That count leaves out K.", "The formation energy is relative to bcc K, distorted δ-Pu (not its usual form, antiferromagnetic in r²SCAN+rVV10, unlike the real metal), ω-Zr (lower in r²SCAN+rVV10 than its usual form) and orthorhombic S₈.", "The magnetic order is undecided, since the lowest states are too close to rank with confidence.", "Spin–orbit coupling's change in the states at the Fermi level is so large that it may come from a sharp peak in the density of states, and is then unreliable."]}, "run_times": {"relaxation_and_ground_state": ["The learned potential PET-OMat, first guess at the structure, which DFT may not use (16 atoms): 9 s on 4 vCPUs (AMD EPYC).", "r²SCAN+rVV10 single point (16 atoms, 3×3×3 k-mesh, spin-polarised): 6.2 min on 4 vCPUs (Intel Xeon).", "r²SCAN+rVV10 single point, 11 runs (spin-polarised): from 34 s (16 atoms, 98 k-points, light settings) to 13 min (64 atoms, 64 k-points, light settings) on 16 vCPUs (Intel Xeon), summing to 46 min.", "r²SCAN+rVV10 relaxation (16 atoms, 100 k-points, spin-polarised, 7 steps): 4.5 min on 16 vCPUs (Intel Xeon).", "r²SCAN+rVV10 single point with band energies, 2 runs (16 atoms, 8×8×8 k-mesh, spin-polarised): 2.9 min (bands at 3 k-points) and 3.4 min (bands at 65 k-points) on 16 vCPUs (Intel Xeon).", "r²SCAN+rVV10 single point with density of states (16 atoms, 4×4×4 k-mesh, 8×8×8 k-mesh for the density of states, spin-polarised): 64 s on 16 vCPUs (Intel Xeon).", "r²SCAN+rVV10+SOC single point with density of states (16 atoms, 4×4×4 k-mesh, 8×8×8 k-mesh for the density of states): 13 min on 16 vCPUs (Intel Xeon).", "Together these used 19 vCPU-hours."]}}